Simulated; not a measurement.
{"formula": "Dy2CdTe4", "space_group": "Fd-3m", "property": "Bader charges", "method": {"name": "r²SCAN+rVV10, with Bader's analysis of the density", "program": "our DFT code", "known_error": "In our tests on ten compounds of lanthanides with 4f in the core, our DFT code's charge on the lanthanide was 0.03 to 0.08 e higher than VASP's, and no other element's differed by more."}, "notes": ["A Bader charge is not an oxidation state: in a salt it's usually smaller, and in an alloy it also counts how the atoms share the space.", "Our own script averages the atoms' charges, and gives any maximum of the density on a bond between two like atoms of a non-metal or metalloid to those atoms.", "The values leave out spin–orbit coupling.", "The remaining notes are on the crystal's structure and ground state.", "Dy is calculated as trivalent, with its 4f electrons held in the core, so their moment and levels are left out. Its PAW file is pslibrary's, regenerated with an added f projector that was set by agreement with VASP.", "The ground state leaves out spin–orbit coupling, which may narrow or close its gap.", "Without spin–orbit coupling, a narrow gap in r²SCAN+rVV10 of a compound of Sb, Te, Hg or Tl can be too wide as well as too narrow."], "caution": "The crystal's structure or ground state is in some doubt; see the notes after the results.", "values": {"mean_charges_e": {"Dy": 1.79, "Cd": 0.68, "Te": -1.06}, "mean_basin_volumes_Å3": {"Dy": 17.8, "Cd": 24.6, "Te": 46.0}}, "structure": {"origin_choice": 2, "cell": {"a": 12.503}, "sites": [["Dy", "16c", 0, 0, 0], ["Cd", "8b", 0.375, 0.375, 0.375], ["Te", "32e", 0.2447, 0.2447, 0.2447]], "relaxed_in": "r²SCAN+rVV10", "starting_structure": "a calculated one from the Materials Project"}, "ground_state": {"method": "r²SCAN+rVV10", "program": "our DFT code", "energy_above_hull_meV_per_atom": 22, "magnetic_order_without_4f_moments": "none"}, "notes_on_the_results": {"notes": ["The remaining notes are on the crystal's structure and ground state.", "A further run in VASP shows that spin–orbit coupling may open, close or invert a gap in the ground state."]}, "run_times": {"this_property": ["Our DFT code, r²SCAN+rVV10 single point with Bader charges (14 atoms, 5×5×5 k-mesh): 41 s on 4 vCPUs (AMD EPYC)."]}}